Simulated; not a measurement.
{"formula": "MgZnTe2", "space_group": "Pmn2_1", "property": "effective masses", "method": {"name": "r²SCAN+rVV10 without spin–orbit coupling or phonons, as the bare bands' conductivity masses, averaged over each edge's carriers at 300 K", "program": "The DFT code and BoltzTraP2 26.3.1", "known_error": "In our tests against HSE06 with spin–orbit coupling, r²SCAN's mean masses were 8% off for the electrons of 12 semiconductors and 13% off for the holes of nine, which were mostly too light."}, "notes": ["A carrier's mass is the harmonic mean over directions.", "The distance to the next band is the least at one k-point, among the states within 0.1 eV of the edge.", "Spin–orbit coupling on its heavy atoms can change the masses markedly.", "The remaining notes are on the crystal's structure and ground state.", "The gap in r²SCAN+rVV10 is typically 20 to 30% too narrow, by our tests.", "With spin–orbit coupling a gap in r²SCAN+rVV10 is usually too narrow, so it needn't be nearer the real one than the gap without."], "caution": "The crystal's structure or ground state is in some doubt; see the notes after the results.", "structure": {"cell": {"a": 4.396, "b": 7.728, "c": 7.226}, "sites": [["Mg", "2a", 0, 0.086, 0], ["Zn", "2a", 0, 0.4233, 0.4981], ["Te", "2a", 0, 0.0997, 0.617], ["Te", "2a", 0, 0.4262, 0.1305]], "relaxed_in": "r²SCAN+rVV10", "starting_structure": "a calculated one from the Alexandria database"}, "values": {"electron_mass_mₑ": 0.23, "electron_masses_by_direction_mₑ": {"along a": 0.15, "along b": 0.26, "along c": 0.34}, "electron_density_of_states_mass_mₑ": 0.27, "effective_density_of_conduction_states_at_300_K_per_cm3": 3.5e+18, "conduction_bottom_at": "Γ", "distance_to_the_next_conduction_band_eV": 0.0, "hole_mass_mₑ": 0.91, "hole_masses_by_direction_mₑ": {"along a": 0.58, "along c": 1.3, "along b": 1.3}, "hole_density_of_states_mass_mₑ": 1.1, "effective_density_of_valence_states_at_300_K_per_cm3": 3e+19, "valence_top_at": "Γ", "distance_to_the_next_valence_band_eV": 0.0}, "ground_state": {"method": "r²SCAN+rVV10", "program": "dft", "energy_above_hull_meV_per_atom": 21, "magnetic_order": "none"}, "notes_on_the_results": {"notes": ["The remaining notes are on the crystal's structure and ground state.", "Another structure of this formula, one from Alexandria in space group I-42d, lies 5 meV per atom below the crystal."]}, "run_times": {"this_property": ["r²SCAN+rVV10 single point with band energies (8 atoms, 54 k-points, bands at 52 k-points): 22 s on 4 vCPUs (AMD EPYC).", "r²SCAN+rVV10 single point with band energies, 5 runs (8 atoms, 54 k-points): from 14 s (bands at 182 k-points) to 18 s (bands at 249 k-points) on 16 vCPUs (AMD EPYC), summing to 83 s.", "BoltzTraP2, band interpolation and Boltzmann transport (8 atoms, 6 bands, 678 irreducible k-points): 19 s on 4 vCPUs (Intel Xeon).", "Together these used 25 vCPU-minutes."]}}